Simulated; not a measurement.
{"material": "amorphous Ti₅₉Ba₂₄Ta₁₇ oxide", "family": "optical oxide films and glasses", "design": {"base": "Ti", "second": "Ta", "second_percent": 17, "third": "Ba", "third_percent": 24, "fourth": null, "fourth_percent": 0}, "nominal_atomic_percent": {"Ba": 8.44, "O": 64.85, "Ta": 5.98, "Ti": 20.74}, "method": "One cell of this glass, which learned potentials quenched from the melt and DFT then relaxed. One cell's values scatter about the glass's. Springs kept the hot anions from pairing. So fast a quench leaves more disorder than a real glass has, and the composition may really crystallise or unmix. VASP then calculated the cells in r²SCAN+rVV10 at one k-point, without spin. A cell counts as relaxed if no force is over 0.15 eV/Å. A learned potential proposes how the ions follow a strain or a field, and directions in which it slides are pinned. That can leave one cell's modulus a fifth too high. The moduli are Voigt's averages, an upper bound. Neighbours are counted within 1.32 times the cation's usual distance to its three nearest anions, and their means are over the cations. The mean bond length averages each kind of bond's median. The formation energy is from the elements' crystals and molecules, whose runs had their own cutoff and k-meshes, with no correction. The electrons' responses are plain r²SCAN's. The spectrum is of independent electrons on a finer mesh, with the empty bands raised by HSE06's shift. Tauc's line is fitted where α is 30,000 to 200,000 per cm, and no gap is given where it ends well below the cells' lowest transitions. The index is at 633 nm, from ε∞ in a finite field, with that spectrum's dispersion.", "check_against_measurements": {"summary": "Against measurements on dense films and bulk glasses of oxides and oxynitrides, this method's mean error, and its root-mean-square error in a change, were: density 1% low and 5% (45 cases); Young's modulus 18% low and 21% (29 cases); index 1% high and 3% (34 cases); dielectric constant κ 3% low and 37% (76 cases); Tauc gap 13% low and 23% (31 cases, and 1 with no value). Over amorphous materials of all sorts, they were 1% high and 2% for 50 bond lengths, and 1% high and 13% for 53 coordination numbers. No formation energy or thermal conductivity was compared.", "properties": {"density": {"bar": "met", "least_change_taken_as_resolved": "12%"}, "Young's modulus": {"bar": "missed, with an error in a change of 21% (23% among films), against a bar of 11% and 64% for predicting no change", "least_change_taken_as_resolved": "26%"}, "refractive index": {"bar": "missed, with an error in a change of 4.1% among films, against a bar of 3.5% and 19% for predicting no change", "least_change_taken_as_resolved": "7%"}, "dielectric constant κ": {"bar": "missed, with an error in a change of 37% (45% among films), against a bar of 15% and 90% for predicting no change", "least_change_taken_as_resolved": "57%"}, "Tauc gap": {"bar": "missed, with an error in a change of 23%, against a bar of 9% and 39% for predicting no change", "least_change_taken_as_resolved": "26%"}, "mean bond length": {"bar": "missed, with an error in a change of 2.7% among films, against a bar of 2% and 22% for predicting no change", "least_change_taken_as_resolved": "4%"}, "mean coordination number": {"bar": "missed, with an error in a change of 13% (15% among films), against a bar of 10% and 69% for predicting no change", "least_change_taken_as_resolved": "17%"}}}, "atoms_in_the_cell": {"Ba": 8, "O": 65, "Ta": 6, "Ti": 21}, "density_g_per_cm3": 5.182, "youngs_modulus_gpa": 89.556, "mean_coordination": 6.457, "mean_bond_length_angstrom": 2.245, "formation_energy_ev_per_atom": -3.335, "static_dielectric_constant": 27.213, "refractive_index": 2.174, "tauc_gap_ev": 4.288, "bulk_modulus_gpa": 83.424, "shear_modulus_gpa": 33.895, "electronic_dielectric_constant": 4.502, "hse06_gap_between_levels_at_gamma_ev": 4.376, "failures": [], "structure_from_the_learned_potential": {"cubic_cell_side_angstrom": 11.07, "positions_angstrom": {"Ba": [[1.566, 4.896, 9.618], [8.485, 5.769, 9.105], [3.942, 0.912, 5.236], [10.933, 2.691, 6.749], [4.363, 5.709, 6.82], [10.848, 9.304, 8.422], [7.425, 2.003, 1.635], [2.972, 6.768, 2.199]], "O": [[4.818, 0.777, 1.095], [0.658, 0.117, 2.883], [10.431, 0.786, 8.936], [6.822, 1.358, 9.519], [6.784, 8.027, 9.044], [4.127, 4.194, 9.079], [2.733, 1.643, 2.469], [10.631, 1.832, 4.292], [9.396, 3.252, 9.306], [1.448, 2.07, 9.942], [6.037, 5.95, 10.192], [7.22, 8.165, 3.101], [4.977, 9.691, 3.312], [5.196, 6.785, 3.824], [3.215, 3.882, 0.718], [11.065, 8.004, 5.784], [5.62, 3.202, 10.968], [7.247, 10.489, 7.861], [0.099, 2.445, 1.307], [6.937, 10.384, 1.463], [8.16, 6.578, 0.91], [2.273, 1.508, 7.321], [4.291, 1.22, 9.369], [3.614, 4.744, 4.08], [10.796, 5.66, 7.826], [1.971, 9.053, 3.475], [1.909, 9.882, 6.279], [1.909, 4.711, 6.539], [6.828, 3.897, 8.08], [2.313, 10.127, 8.904], [9.258, 3.705, 2.767], [8.443, 3.907, 5.564], [5.306, 5.398, 1.686], [10.713, 5.263, 0.27], [1.155, 4.135, 2.857], [9.785, 9.199, 3.721], [3.622, 6.444, 10.729], [8.747, 6.776, 4.946], [8.822, 8.18, 7.237], [6.154, 7.471, 6.26], [5.869, 4.057, 5.294], [9.105, 1.162, 10.999], [0.742, 8.058, 1.335], [10.889, 4.967, 5.073], [6.857, 1.31, 5.224], [4.694, 10.304, 7.501], [7.323, 9.5, 5.422], [5.476, 7.999, 1.002], [8.359, 1.721, 7.209], [3.863, 8.466, 5.606], [1.957, 7.442, 7.334], [5.208, 2.96, 2.816], [8.72, 0.281, 3.055], [9.649, 10.741, 5.827], [1.901, 2.643, 4.739], [7.265, 5.3, 3.278], [4.207, 7.803, 8.584], [3.092, 9.631, 1.175], [1.891, 6.56, 4.7], [5.334, 2.148, 7.18], [9.289, 8.973, 1.119], [10.256, 7.478, 10.129], [5.282, 9.804, 10.312], [10.209, 6.045, 2.629], [0.588, 10.67, 0.255]], "Ta": [[9.112, 5.041, 4.232], [10.988, 1.232, 10.862], [5.063, 9.984, 1.428], [10.103, 7.232, 0.854], [5.489, 2.881, 9.002], [3.194, 9.061, 7.551]], "Ti": [[7.089, 8.597, 7.367], [8.736, 1.684, 9.122], [4.658, 4.931, 11.009], [1.059, 2.098, 3.127], [6.937, 2.919, 6.338], [1.92, 8.395, 5.094], [5.428, 4.636, 3.62], [8.282, 9.573, 2.436], [5.671, 10.948, 9.005], [5.256, 7.604, 10.129], [10.687, 4.375, 1.845], [2.504, 0.945, 8.892], [1.904, 4.52, 4.638], [6.741, 6.695, 1.993], [0.668, 6.216, 6.491], [10.199, 0.081, 4.019], [7.856, 0.135, 6.179], [5.637, 8.297, 4.611], [9.317, 8.407, 5.34], [1.414, 9.726, 1.767], [4.038, 2.426, 1.496]]}}, "structure_relaxed_by_dft": {"cubic_cell_side_angstrom": 11.066, "positions_angstrom": {"Ba": [[1.6, 4.906, 9.587], [8.465, 5.74, 9.121], [3.942, 0.927, 5.236], [10.94, 2.692, 6.78], [4.372, 5.708, 6.818], [10.846, 9.31, 8.406], [7.431, 2.024, 1.633], [2.969, 6.783, 2.205]], "O": [[4.805, 0.8, 1.081], [0.604, 0.113, 2.864], [10.422, 0.778, 8.914], [6.816, 1.336, 9.511], [6.742, 8.03, 9.028], [4.128, 4.167, 9.079], [2.712, 1.563, 2.588], [10.611, 1.811, 4.32], [9.402, 3.212, 9.388], [1.413, 2.116, 9.878], [6.028, 5.983, 10.2], [7.203, 8.167, 3.109], [4.963, 9.694, 3.312], [5.198, 6.774, 3.822], [3.294, 3.77, 0.686], [11.049, 7.975, 5.766], [5.861, 3.342, 10.861], [7.254, 10.479, 7.869], [0.112, 2.447, 1.305], [6.924, 10.397, 1.469], [8.158, 6.585, 0.924], [2.317, 1.516, 7.302], [4.306, 1.25, 9.366], [3.597, 4.728, 4.064], [10.773, 5.633, 7.829], [1.929, 9.054, 3.46], [1.865, 9.873, 6.27], [1.904, 4.718, 6.555], [6.809, 3.941, 8.002], [2.316, 10.153, 8.869], [9.289, 3.703, 2.755], [8.47, 3.893, 5.553], [5.301, 5.385, 1.7], [10.779, 5.311, 0.266], [1.17, 4.127, 2.848], [9.76, 9.182, 3.726], [3.627, 6.416, 10.744], [8.727, 6.768, 4.931], [8.801, 8.161, 7.23], [6.135, 7.476, 6.242], [5.867, 4.06, 5.288], [9.105, 1.086, 11.003], [0.742, 8.074, 1.297], [10.897, 4.986, 5.06], [6.91, 1.323, 5.184], [4.705, 10.289, 7.495], [7.292, 9.511, 5.416], [5.457, 8.0, 1.022], [8.355, 1.718, 7.22], [3.838, 8.476, 5.618], [1.925, 7.445, 7.352], [5.213, 2.928, 2.846], [8.713, 0.279, 3.066], [9.638, 10.693, 5.848], [1.858, 2.666, 4.76], [7.274, 5.292, 3.27], [4.172, 7.794, 8.581], [3.093, 9.629, 1.182], [1.912, 6.563, 4.712], [5.416, 2.073, 7.172], [9.302, 9.006, 1.13], [10.193, 7.496, 10.106], [5.251, 9.809, 10.325], [10.216, 6.054, 2.614], [0.649, 10.715, 0.229]], "Ta": [[9.098, 5.035, 4.212], [10.985, 1.26, 10.839], [5.055, 9.972, 1.419], [10.09, 7.249, 0.841], [5.525, 2.894, 8.98], [3.187, 9.057, 7.526]], "Ti": [[7.07, 8.595, 7.369], [8.727, 1.646, 9.139], [4.698, 4.9, 11.01], [1.009, 2.095, 3.154], [6.95, 2.914, 6.305], [1.892, 8.399, 5.082], [5.393, 4.626, 3.621], [8.271, 9.584, 2.437], [5.665, 10.942, 8.996], [5.203, 7.604, 10.138], [10.715, 4.398, 1.827], [2.516, 0.968, 8.89], [1.871, 4.532, 4.654], [6.73, 6.687, 2.009], [0.652, 6.218, 6.509], [10.185, 0.048, 4.033], [7.856, 0.142, 6.182], [5.658, 8.299, 4.596], [9.3, 8.392, 5.347], [1.403, 9.737, 1.75], [3.981, 2.353, 1.606]]}}, "run_times": ["melt and quench on the learned potential PET-MAD-S 1.6 (with VASP's single points, to correct its pressure), 6 runs (100 to 102 atoms): 7,767 to 17,273 s each on 4 vCPUs (AMD EPYC).", "r²SCAN+rVV10 relaxation in VASP, 6 runs (100 to 102 atoms): 621 to 5,609 s each on 16 vCPUs (AMD EPYC, Intel Xeon).", "r²SCAN response to a field in VASP, 4 runs (100 to 102 atoms): 2,264 to 4,719 s each on 16 vCPUs (AMD EPYC).", "r²SCAN+rVV10 force constants in VASP, 4 runs (100 to 102 atoms): 715 to 2,508 s each on 16 vCPUs (AMD EPYC, Intel Xeon).", "r²SCAN+rVV10 elastic constants in VASP, 6 runs (100 to 102 atoms): 1,323 to 3,444 s each on 16 vCPUs (AMD EPYC, Intel Xeon).", "HSE06 levels in VASP, 4 runs (100 to 102 atoms): 321 to 469 s each on 16 vCPUs (AMD EPYC, Intel Xeon).", "r²SCAN optical spectrum in VASP, 4 runs (100 to 102 atoms): 921 to 1,343 s each on 16 vCPUs (AMD EPYC, Intel Xeon)."]}